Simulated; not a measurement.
{"formula": "Y8BTe3Se3", "space_group": "R-3m", "property": "relaxed structure and formation energy", "method": {"name": "r²SCAN+rVV10", "program": "dft", "known_error": "On compounds with a large volume per atom in our tests, it missed measured formation enthalpies by 0.06 eV per atom and volumes by 1.7% on average. Its competing phases and elements may have used any of our builds. Put on one zero, their energies agreed within 0.13 meV per atom in nine of ten, but about one magnetic run in fifty ended in another state."}, "notes": ["A learned potential took the relaxation's first steps, and DFT finished it. No distortion of lower symmetry was looked for, except any that an order of spins or orbitals brings, so the crystal may be unstable against one.", "The values with spin–orbit coupling rest on a further run, with no atom moved. All the others leave it out.", "The hull is built from a list of measured and predicted phases of these elements, in the same method. Most of those were relaxed by a learned potential and then loosely by DFT, which in a few left the potential's cell as it was.", "In our tests the cohesive energies of 22 transition metals missed by 0.4 eV per atom on average, and a compound carries its elements' errors in proportion.", "The states at the Fermi level are averaged over about 0.1 eV.", "A label such as Y1 counts that element's sites, in the structure's order.", "Our list of phases has no other structure of this formula, so none was compared."], "values": {"formation_energy_eV_per_atom": -1.501, "energy_above_hull_meV_per_atom": 79, "cohesive_energy_eV_per_atom": 5.28, "band_gap_eV": 0.0, "states_at_fermi_level_per_eV_per_atom": 0.53, "unenhanced_sommerfeld_coefficient_mJ_per_K2_per_mol_of_atoms": 1.26, "density_g_per_cm3": 5.43, "volume_Å3_per_atom": 27.35, "magnetic_order": "none", "formation_energy_with_spin_orbit_eV_per_atom": -1.497, "band_gap_with_spin_orbit_eV": 0.0, "states_at_fermi_level_with_spin_orbit_per_eV_per_atom": 0.53, "dimensions_of_bonding": 3, "is_polar": false, "nearest_neighbours_Å": {"Y–B": 2.59, "Y–Se": 2.82, "Y–Te": 3.07}, "neighbours": {"Y1": "3 Se at 2.82 Å and 3 Te at 3.09 Å [YSe₃Te₃ octahedron, angles 83 to 93°]", "Y2": "1 B at 2.59 Å, 2 Se at 2.87 Å, 2 Te at 3.07 Å and 2 Y at 3.59 Å [YBSe₂Te₂ square pyramid]", "B": "6 Y at 2.59 Å", "Te": "6 Y (4 at 3.07 and 2 at 3.09 Å)", "Se": "6 Y (2 at 2.82 and 4 at 2.87 Å)"}, "lowest_mixture_of_other_formulas": [{"formula": "Y6BSe5", "space_group": "C2/m", "share_of_atoms": 0.448, "formation_energy_eV_per_atom": -1.879, "structure_is_from": "Alexandria"}, {"formula": "Y6BTe5", "space_group": "C2/m", "share_of_atoms": 0.352, "formation_energy_eV_per_atom": -1.45, "structure_is_by_analogy": true}, {"formula": "Y8Te3", "space_group": "C2/m", "share_of_atoms": 0.147, "formation_energy_eV_per_atom": -0.882, "structure_is_from": "the Materials Project"}, {"formula": "Y2TeSe", "space_group": "P6_3/mmc", "share_of_atoms": 0.053, "formation_energy_eV_per_atom": -1.85, "structure_is_by_analogy": true}], "energy_above_that_mixture_meV_per_atom": 79}, "structure": {"cell": {"a": 8.212, "c": 21.075}, "sites": [["Y", "6c", 0, 0, 0.261], ["Y", "18h", 0.1513, 0.8487, 0.0683], ["B", "3a", 0, 0, 0], ["Te", "9d", 0.5, 0, 0.5], ["Se", "9e", 0.5, 0, 0]], "relaxed_in": "r²SCAN+rVV10", "before_relaxation": {"source": "a calculated one from the Alexandria database", "space_group": "R-3m", "cell": {"a": 8.262, "c": 21.249}, "sites": [["Y", "6c", 0, 0, 0.2613], ["Y", "18h", 0.1498, 0.8502, 0.0677], ["B", "3a", 0, 0, 0], ["Te", "9d", 0.5, 0, 0.5], ["Se", "9e", 0.5, 0, 0]]}}, "notes_on_the_results": {"notes": ["Through its 3 Te and 3 Se, Y1 shares edges with 12 Y, and corners with 6 Y (Y–Se/Te–Y 180°). Through its 2 Te and 2 Se, Y2 shares edges with 4 Y, and corners with 12 Y (Y–Se/Te–Y 75 to 180°). That count leaves out B.", "The formation energy is relative to hcp Y (ferromagnetic in r²SCAN+rVV10, unlike the real metal; the moments lower that metal by about 40 meV per Y atom), α-rhombohedral B, trigonal Te and trigonal Se.", "No lower state came from starting with parallel or opposed spins."]}, "run_times": {"relaxation_and_ground_state": ["The learned potential PET-MAD, first guess at the structure, which DFT may not use (15 atoms): 13 s on 4 vCPUs (AMD EPYC).", "r²SCAN+rVV10 single point, 3 runs (15 atoms): from 12 s (98 k-points, light settings) to 27 s (3×3×3 k-mesh, spin-polarised) on 4 vCPUs, summing to 54 s.", "r²SCAN+rVV10 single point, 9 runs: from 7 s (15 atoms, 6×6×6 k-mesh) to 95 s (15 atoms, 108 k-points, spin-polarised, light settings) on 16 vCPUs, summing to 4.2 min.", "r²SCAN+rVV10 relaxation (15 atoms, 98 k-points, 4 steps): 11 s on 16 vCPUs (AMD EPYC).", "r²SCAN+rVV10 single point with band energies (15 atoms, 5×5×5 k-mesh, bands at 65 k-points): 12 s on 16 vCPUs (AMD EPYC).", "r²SCAN+rVV10 single point with density of states (15 atoms, 4×4×4 k-mesh, 8×8×8 k-mesh for the density of states): 11 s on 16 vCPUs (AMD EPYC).", "r²SCAN+rVV10+SOC single point with density of states (15 atoms, 4×4×4 k-mesh, 8×8×8 k-mesh for the density of states): 76 s on 16 vCPUs (Intel Xeon).", "Together these used 1.7 vCPU-hours."]}}